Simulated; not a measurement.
{"formula": "Ag2BeSiO4", "space_group": "Pca2_1", "property": "refractive index and optical absorption", "method": {"name": "r²SCAN by independent particles, moved to HSE06's gap, without excitons, local fields, phonons or spin–orbit coupling", "program": "dft", "known_error": "In our tests on 54 crystals with direct gaps over 1.2 eV, it missed the refractive index measured below the gap by 3% on average, while Abbe numbers were about a quarter too high, and absorption near the edge was often only half the measured."}, "notes": ["The onsets share the error of HSE06's gap. In our tests on 80 compounds of Cu or Ag, HSE06 missed the measured gap by 0.35 eV on average, and was usually too narrow.", "The remaining notes are on the crystal's structure and ground state.", "r²SCAN puts Cu's and Ag's filled d levels too high, so such a compound's gap is typically 0.8 to 1.5 eV too narrow, and can close."], "structure": {"cell": {"a": 10.041, "b": 4.912, "c": 14.408}, "sites": [["Ag", "4a", 0.0056, 0.0174, 0], ["Ag", "4a", 0.0073, 0.5003, 0.3813], ["Ag", "4a", 0.2433, 0.0108, 0.6297], ["Ag", "4a", 0.2401, 0.5018, 0.7493], ["Be", "4a", 0.0053, 0.0327, 0.2505], ["Be", "4a", 0.2393, 0.4909, 0.5057], ["Si", "4a", 0.0095, 0.5334, 0.1312], ["Si", "4a", 0.2435, -0.0077, 0.8766], ["O", "4a", 0.0078, 0.7884, 0.6554], ["O", "4a", 0.0079, 0.2879, 0.7258], ["O", "4a", 0.1046, 0.3717, 0.5564], ["O", "4a", 0.1145, 0.8709, 0.821], ["O", "4a", 0.1496, 0.1018, 0.2996], ["O", "4a", 0.1578, 0.5905, 0.0876], ["O", "4a", 0.1959, 0.2441, 0.9434], ["O", "4a", 0.1938, 0.7468, 0.4393]], "relaxed_in": "r²SCAN", "starting_structure": "a calculated one from the Materials Project"}, "values": {"refractive_index_at_long_wavelengths": 1.94, "electronic_permittivity": 3.76, "refractive_index_at_589_nm": 1.99, "refractive_index_at_589_nm_by_polarisation": {"along a": 1.99, "along b": 1.97, "along c": 1.99}, "birefringence_at_long_wavelengths": 0.013, "birefringence_at_589_nm": 0.021, "abbe_number": null, "onset_of_direct_absorption_at_1_per_μm_eV": 3.15, "onset_above_band_gap_eV": 0.83, "onset_of_direct_absorption_at_10_per_μm_eV": 4.82, "direct_absorption_at_589_nm_per_μm": 0, "efficiency_of_an_ideal_solar_cell_0.5_μm_thick_by_direct_absorption_percent": 3.3}, "ground_state": {"method": "r²SCAN", "program": "dft", "energy_above_hull_meV_per_atom": 26, "magnetic_order": "none"}, "notes_on_the_results": {"notes": ["Every transition is moved up by 1.09 eV, which makes the least direct gap 2.32 eV, as in HSE06. That is also its band gap.", "The transition across r²SCAN's least direct gap, at Γ, is forbidden or nearly so: its Kane energy 2|p|²/m is under 0.01 eV. The first transition at that point whose mean Kane energy is 1 eV or more lies 2.69 eV higher.", "Direct absorption that is under 1 per μm, but can still matter in a thick piece, begins at the least direct gap of 2.32 eV.", "Some polarisation reaches 1 per μm at 3.06 eV, and at 3.23 eV all of them do, a spread of 0.17 eV. By axis, it is first reached at 3.21 eV along a, 3.23 eV along b and 3.06 eV along c.", "The mean index rises by 0.0417 from 656 to 486 nm, for an Abbe number of 23.7, which doesn't count, since the crystal absorbs at or near those wavelengths.", "Sunlight (AM1.5G) offers 8.7 mA/cm² above the band gap of 2.32 eV, of which a film 500 nm thick on a mirror, with no reflection at its front, absorbs 1.8. With only the radiative loss of a perfect absorber with that gap, a film's efficiency would be 3.3%."]}, "run_times": {"this_property": ["HSE06 single point with band energies (64 atoms, 20 k-points, bands at 6 k-points): 80 s on 32 vCPUs (AMD EPYC).", "r²SCAN single point with independent-particle optics (64 atoms, 30 k-points, 437 bands, k·p interpolation between the k-points): 2.2 min on 16 vCPUs (AMD EPYC).", "r²SCAN single point with independent-particle optics (64 atoms, 30 k-points, 1 k-point for the optics, 78 empty bands): 86 s on 16 vCPUs (AMD EPYC).", "Together these used 1.7 vCPU-hours."]}}